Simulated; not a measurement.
{"title": "Dissociative adsorption, on bare Ta(110): AlMe₂(OiPr) monomer dissociates at its bond to Me", "sort": "dissociative adsorption", "process": "Steps of this sort occur in chemical vapour and atomic layer deposition. These molecules and this surface are one of many combinations that were calculated for comparison, and need not be a working process.", "equation": "AlMe₂(OiPr) → AlMe(OiPr)* + Me*", "notation": "A star marks what is bound to the surface. Me is methyl and OiPr is isopropoxo. AlMe₂(OiPr) arrives as a monomer. Such compounds can form dimers or chains, and the energies leave out what it takes to part those.", "surface": "bare Ta(110)", "molecules": ["AlMe₂(OiPr), isopropoxodimethylaluminium (DMAI)"], "series": [{"series": "on several surfaces: AlMe₂(OiPr) monomer dissociates at its bond to Me", "what_changes": "the surface", "here": "bare Ta(110)"}, {"series": "on bare Ta(110): a precursor of Al dissociates at its bond to Me", "what_changes": "the rest of the precursor", "here": "AlMe₂(OiPr) monomer"}], "method": {"slab": "The slab was cut from the bulk crystal, with 4 atomic layers. The lowest 2 are held at the bulk's places. The cell has r²SCAN+rVV10's own lattice constants. For this record DFT relaxed all but the 32 held atoms of the slab's 64 (Ta₆₄), in a periodic cell of 11.41 by 11.41 Å at 109° (1.23 nm²) that is 27.5 Å high.", "dft": "Plane-wave PAW DFT in our DFT code, with a cutoff of 540 eV (around which the plane waves fade out), a 3×3 mesh of k-points shifted from Γ by 0.5 and 0.5 of a step, Gaussian smearing of 0.2 eV and a dipole correction. Each gas is one molecule in a box, at the same cutoff. Structures were converged on r²SCAN+rVV10's own forces, to 0.03 eV/Å unless a doubt says otherwise, by our optimiser, in which a learned potential only chooses the next point. Each energy is then a single point with a search for lower electronic states, magnetic ones included. The values in rev-vdW-DF2 and RPBE are such single points on r²SCAN+rVV10's structures, and not those methods' own minima or saddles. RPBE has no dispersion term, so can put a state that dispersion binds, as it does a large adsorbed molecule, far too high.", "search": "Paths were searched with the potential PET-MAD (PET-MAD-S 1.6, learned from r²SCAN without spin), with D3(BJ) added. From 6 choices of reacting atoms it relaxed 224 poses with the bonds half made, tried to climb from 37 of them to saddles, and drove the bonds from 20 other starts, and found 15 paths, repeats included. The choices were of these sorts: over one Ta atom; with the molecule's Al brought to a Ta atom bonded to ten Ta, and its C to a Ta atom bonded to ten Ta. A second learned potential made 178 further searches for saddles and relaxed 200 poses of the adsorbed gas. The path that is given began as the second potential's proposal. 5 of the lowest paths were then tried in DFT. The record gives one that runs downhill from the gas if there is one, and otherwise the lowest, preferring those without side reactions. Each saddle has a negative curvature in DFT, and was followed down on both sides. A lower path, or another reaction altogether, may exist. Any barrier between the gas and the path's start wasn't searched for in DFT.", "zero_point_terms": "They are harmonic, from the vibrations of 12 atoms at and around the reacting bonds, with all the others held. Each is for r²SCAN+rVV10's own states, and needn't suit a method whose value is between others. None is given for a value whose free molecule isn't wholly among those atoms.", "warnings": "The optimiser's points go through the program's interface for dynamics, which can warn of a trajectory's energy whenever the search jumps to an unrelated structure. A real change of electronic state at a given structure shows against its single point, and is then listed as a doubt."}, "known_errors": ["This sort of step missed our check against measurements. Against 10 barriers from the gas to the dissociation of H₂, CH₄ and NH₃ on elemental metals, derived from experiments, r²SCAN+rVV10 was off by 0.34 eV on average (55% of their mean size), and too low in 9. Of 24 differences over 0.3 eV between those cases, r²SCAN+rVV10 had the right sign in 24, and was off by 0.26 eV (35%) on average. Most of the references are for a rigid face, where ours relaxes. That of H₂ on Ru is on the way in from the gas, where ours is a later saddle. No precursor was checked.", "In 97 random steps of this kind, searched with one potential, a second search with twice the tries found a path more than 0.1 eV lower, or one with no barrier, in 16, where barriers averaged 0.9 eV. Three slower ones hadn't ended, and neither search can find a mechanism that wasn't among its routes.", "On our structures, mostly of non-metals, VASP's single points repeated 133 of r²SCAN+rVV10's barriers to 0.008 eV on average (1% of their mean size), and 159 reaction energies to 0.012 eV (1%). A finer k-mesh moved such values by under 0.01 eV on average (under 1%), and by 0.17 eV at most.", "Energies are electronic ones, extrapolated to no smearing, with no zero-point, thermal or entropy terms and no spin–orbit coupling. They hold for this slab and coverage, and the slab's size wasn't varied for this case."], "doubts": ["Some of these results are doubtful; see the notes after them."], "reacting_bonds": {"site_and_mechanism": "with the molecule's Al brought to a Ta atom bonded to ten Ta, and its C to a Ta atom bonded to ten Ta", "bonds_to_break": ["Al65–C66"], "pairs_that_the_search_drew_together": ["Al65–Ta50", "C66–Ta62"]}, "outcome": "One saddle was found on the path.", "values": [{"quantity": "barrier", "definition": "The energy of the saddle less that of the path's start.", "eV": {"r²SCAN+rVV10": 0.07, "rev-vdW-DF2": 0.08, "RPBE": 0.11}, "agreement": "The slab's 2 methods with dispersion span 0.01 eV.", "zero_point_term_to_add_eV": {"r²SCAN+rVV10": -0.02}}, {"quantity": "saddle's energy from the gas", "definition": "The energy of the saddle less that of the reactants apart. It's negative where the saddle lies below the gas's level.", "eV": {"r²SCAN+rVV10": -2.92, "rev-vdW-DF2": -2.44, "RPBE": -1.14}, "agreement": "The slab's 2 methods with dispersion agree on the sign, and span 0.48 eV, or 16% of r²SCAN+rVV10's value. RPBE, without dispersion, has the same sign as r²SCAN+rVV10."}, {"quantity": "reverse barrier", "definition": "The energy of the saddle less that of the path's end.", "eV": {"r²SCAN+rVV10": 0.77, "rev-vdW-DF2": 0.67, "RPBE": 0.58}, "agreement": "The slab's 2 methods with dispersion span 0.10 eV, or 13% of r²SCAN+rVV10's value.", "zero_point_term_to_add_eV": {"r²SCAN+rVV10": 0.0}}, {"quantity": "adsorption energy", "definition": "The energy of the path's start less that of the reactants apart. It's negative where the gas binds, before it reacts. Only places near the reacting sites were searched.", "eV": {"r²SCAN+rVV10": -2.99, "rev-vdW-DF2": -2.52, "RPBE": -1.25}, "agreement": "The slab's 2 methods with dispersion agree on the sign, and span 0.47 eV, or 16% of r²SCAN+rVV10's value. RPBE, without dispersion, has the same sign as r²SCAN+rVV10."}, {"quantity": "reaction energy", "definition": "The energy of the path's end less that of the reactants apart. It's negative where the step releases energy. The product is the minimum in which this path ends, and may not be the lowest.", "eV": {"r²SCAN+rVV10": -3.69, "rev-vdW-DF2": -3.11, "RPBE": -1.72}, "agreement": "The slab's 2 methods with dispersion agree on the sign, and span 0.58 eV, or 16% of r²SCAN+rVV10's value. RPBE, without dispersion, has the same sign as r²SCAN+rVV10."}, {"quantity": "reaction energy to the lowest product found", "definition": "The same equation's energy, to the lowest product of a separate search over sites and conformers, which a learned potential proposed and DFT relaxed. No path to that product was calculated. This case's series take this value. Its route or site, before it relaxed: over one Ta atom. In it Al65 is bonded to O77, C70, Ta59, Ta54, Ta55 and Ta58; C66 is bonded to H69, H68, H67, Ta62, Ta61 and Ta50. It's the lower of the two in r²SCAN+rVV10, but in RPBE the product of the plain reaction energy lies lower.", "eV": {"r²SCAN+rVV10": -3.84, "rev-vdW-DF2": -3.18, "RPBE": -1.61}, "agreement": "The slab's 2 methods with dispersion agree on the sign, and span 0.66 eV, or 17% of r²SCAN+rVV10's value. RPBE, without dispersion, has the same sign as r²SCAN+rVV10."}], "rate_constants": {"about": "log₁₀ of rates in s⁻¹ over one saddle at one site, by harmonic transition-state theory. Each takes its method's energies, and r²SCAN+rVV10's quantum vibrations of the atoms that the zero-point terms cover, with those under 50 cm⁻¹ raised to that. The spread is that of the methods with dispersion. It isn't the whole error, since tunnelling, other paths, anharmonic motion and the other atoms' entropy are left out. None is given where a barrier is too low for the theory, or from a molecule that the method binds by under 3kT. They haven't been checked against measurements, and aren't rates of growth or etching.", "tables": [{"of": "From the path's start over the saddle. The molecule can desorb instead, so this doesn't rank gases by how readily they react.", "rates": [{"celsius": 100, "log10_per_second": {"r²SCAN+rVV10": 12.0, "rev-vdW-DF2": 11.8, "RPBE": 11.4}, "spread_in_decades": 0.2}, {"celsius": 200, "log10_per_second": {"r²SCAN+rVV10": null, "rev-vdW-DF2": 12.1, "RPBE": 11.7}}]}, {"of": "Backwards from the path's end over the saddle.", "rates": [{"celsius": 100, "log10_per_second": {"r²SCAN+rVV10": 2.2, "rev-vdW-DF2": 3.6, "RPBE": 4.7}, "spread_in_decades": 1.4}, {"celsius": 200, "log10_per_second": {"r²SCAN+rVV10": 4.5, "rev-vdW-DF2": 5.6, "RPBE": 6.5}, "spread_in_decades": 1.1}, {"celsius": 300, "log10_per_second": {"r²SCAN+rVV10": 6.0, "rev-vdW-DF2": 6.9, "RPBE": 7.6}, "spread_in_decades": 0.9}, {"celsius": 400, "log10_per_second": {"r²SCAN+rVV10": 7.0, "rev-vdW-DF2": 7.8, "RPBE": 8.4}, "spread_in_decades": 0.8}]}]}, "states": {"about": "All of these are r²SCAN+rVV10's, unless a key names another method. An atom's number is its place in the cell, and a bonded neighbour is any atom within about 1.3 times the sum of the covalent radii, which at a saddle can be a mere contact. Energies count from the surface before the step, with any arriving gas far away. An imaginary wavenumber is from DFT's curvature along a direction that the optimiser's model gave, so its size is a lower limit. Where a molecule has no bound empty level, its LUMO is a state of its box. A d band's centre is taken from 10 eV below the Fermi level to 5 eV above. The dipole is the whole cell's, and is positive where its positive end is on top.", "in_order": [{"state": "the surface before the step", "is": "a minimum", "bonded_neighbours_Å": {"Ta50": "10 Ta at 2.78 to 3.30", "Ta62": "10 Ta at 2.78 to 3.29"}, "bader_charges_e": {"Ta50": -0.13, "Ta62": -0.13}, "work_function_eV": 4.98, "d_band_centres_from_the_fermi_level_eV": {"Ta50": 0.65, "Ta62": 0.65}, "dipole_e_Å": 0.04}, {"state": "the arriving gas", "is": "a molecule of AlC₅H₁₃O", "lengths_Å": {"Al65–C66": 1.94}, "bonded_neighbours_Å": {"Al65": "O77 1.70, C66 1.94, C70 1.95", "C66": "H68 1.09, H69 1.09, H67 1.09, Al65 1.94"}, "bader_charges_e": {"Al65": 2.4, "C66": -0.76}, "homo_lumo_gap_eV": {"r²SCAN+rVV10": 5.97}}, {"state": "the path's start", "is": "a minimum", "energy_eV": -2.99, "lengths_Å": {"Al65–C66": 2.07, "Al65–Ta50": 2.93, "C66–Ta62": 2.46}, "bonded_neighbours_Å": {"Ta50": "10 Ta at 2.75 to 3.30, Al65 2.93", "Ta62": "H68 2.17, C66 2.46, Al65 2.81, 10 Ta at 2.82 to 3.37", "Al65": "O77 1.87, C70 1.96, C66 2.07, Ta62 2.81, Ta61 2.90, Ta50 2.93", "C66": "H67 1.09, H69 1.10, H68 1.13, Al65 2.07, Ta62 2.46"}, "bader_charges_e": {"Ta50": -0.12, "Ta62": 0.23, "Al65": 1.79, "C66": -0.79, "sum over the atoms from the gas": -0.57}, "work_function_eV": 4.12, "dipole_e_Å": 0.61, "other_bonds_since_the_reactants": "Ta61–Al65, Ta61–O77, Ta62–Al65 and Ta62–H68 formed"}, {"state": "the saddle", "is": "a saddle", "energy_eV": -2.92, "lengths_Å": {"Al65–C66": 2.12, "Al65–Ta50": 2.91, "C66–Ta62": 2.44}, "imaginary_wavenumber_per_cm": 61, "bonded_neighbours_Å": {"Ta50": "10 Ta at 2.75 to 3.32, Al65 2.91", "Ta62": "C66 2.44, Al65 2.76, 10 Ta at 2.82 to 3.41", "Al65": "O77 1.87, C70 1.96, C66 2.12, Ta62 2.76, Ta50 2.91, Ta61 2.92", "C66": "H69 1.09, H67 1.10, H68 1.11, Al65 2.12, Ta62 2.44"}, "bader_charges_e": {"Ta50": -0.12, "Ta62": 0.23, "Al65": 1.74, "C66": -0.74, "sum over the atoms from the gas": -0.58}, "work_function_eV": 4.1, "dipole_e_Å": 0.63, "other_bonds_since_the_reactants": "Ta61–Al65, Ta61–O77 and Ta62–Al65 formed"}, {"state": "the path's end", "is": "a minimum", "energy_eV": -3.69, "lengths_Å": {"Al65–C66": 3.8, "Al65–Ta50": 2.71, "C66–Ta62": 2.46}, "bonded_neighbours_Å": {"Ta50": "Al65 2.71, 10 Ta at 2.74 to 3.35", "Ta62": "H69 2.23, C66 2.46, 10 Ta at 2.81 to 3.29, Al65 3.31", "Al65": "O77 1.85, C70 1.95, Ta50 2.71, Ta61 2.88, Ta49 3.28, Ta62 3.31", "C66": "H68 1.11, H67 1.12, H69 1.13, Ta58 2.37, Ta57 2.45, Ta62 2.46"}, "bader_charges_e": {"Ta50": -0.21, "Ta62": 0.23, "Al65": 1.33, "C66": -0.66, "sum over the atoms from the gas": -0.95}, "work_function_eV": 4.04, "dipole_e_Å": 0.67, "other_bonds_since_the_reactants": "Ta49–Al65, Ta57–C66, Ta57–H67, Ta58–C66, Ta61–Al65, Ta61–O77, Ta62–Al65 and Ta62–H69 formed"}]}, "structures": {"about": "Positions in Å of the reacting groups and the atoms that hold them, with the vacuum along +z. The slab is periodic in its plane, so two bonded atoms may be printed a cell apart. The minima and saddles are r²SCAN+rVV10's.", "the path's start": "Ta49 3.84 5.36 12.87; Ta50 2.84 8.07 12.86; Ta57 -1.86 5.36 12.82; Ta58 -2.93 8.10 12.88; Ta61 0.99 5.37 13.18; Ta62 0.03 8.14 13.08; Al65 1.49 7.26 15.32; C66 -0.38 8.12 15.51; H67 -0.98 7.37 16.03; H68 -1.13 8.65 14.84; H69 -0.12 8.92 16.21; C70 2.60 7.72 16.86; H71 2.82 8.80 16.85; H72 3.56 7.20 16.85; H73 2.10 7.50 17.81; C74 -0.27 4.83 17.15; C75 0.86 4.42 16.24; C76 2.17 4.17 16.96; O77 1.06 5.45 15.22; H78 -0.46 4.04 17.88; H79 -1.19 4.99 16.58; H80 -0.03 5.74 17.69; H81 0.57 3.52 15.68; H82 2.96 3.93 16.24; H83 2.47 5.05 17.54; H84 2.06 3.33 17.64", "the saddle": "Ta49 3.85 5.36 12.87; Ta50 2.85 8.09 12.86; Ta57 -1.86 5.32 12.82; Ta58 -2.93 8.11 12.89; Ta61 1.00 5.35 13.17; Ta62 0.04 8.14 13.05; Al65 1.43 7.32 15.29; C66 -0.58 7.97 15.40; H67 -0.59 7.27 16.25; H68 -1.54 7.67 14.91; H69 -0.71 8.97 15.81; C70 2.33 7.92 16.92; H71 2.34 9.01 16.94; H72 3.37 7.59 16.96; H73 1.83 7.58 17.83; C74 -0.10 4.69 17.17; C75 1.06 4.43 16.23; C76 2.40 4.34 16.92; O77 1.11 5.48 15.22; H78 -0.20 3.86 17.87; H79 -1.03 4.77 16.61; H80 0.06 5.60 17.74; H81 0.87 3.50 15.67; H82 3.20 4.19 16.19; H83 2.61 5.24 17.50; H84 2.41 3.48 17.60", "the path's end": "Ta49 3.84 5.38 12.88; Ta50 2.86 8.08 12.84; Ta57 -1.89 5.39 12.92; Ta58 -2.92 8.11 12.91; Ta61 1.00 5.32 13.15; Ta62 0.01 8.06 12.96; Al65 2.17 6.96 15.21; C66 -1.58 7.14 14.60; H67 -1.58 6.11 15.03; H68 -2.36 7.67 15.17; H69 -0.62 7.56 15.03; C70 2.54 7.67 16.99; H71 2.69 8.75 16.93; H72 3.45 7.24 17.40; H73 1.73 7.48 17.70; C74 -0.10 4.56 17.11; C75 1.09 4.31 16.21; C76 2.40 4.17 16.94; O77 1.17 5.41 15.23; H78 -0.16 3.77 17.86; H79 -1.03 4.57 16.54; H80 0.01 5.52 17.63; H81 0.90 3.41 15.60; H82 3.23 4.08 16.23; H83 2.58 5.01 17.60; H84 2.38 3.26 17.54"}, "notes_on_the_results": {"doubts": ["Another proposed path, which might be lower, came to nothing in DFT. It reacted in another way first.", "One of the potential's lowest adsorbed complexes reacted as DFT relaxed it, by this step or another, so there may be a way with no barrier, or a deeper well before the saddle.", "At the saddle none of the step's own bonds is clearly forming or breaking: each is either well beyond a bond's length or little changed by the unstable mode, in which H68 moves most. So it's either a very loose saddle or that of another motion on the way, such as a group's turning. Values that rest on it are this path's, and a better path may lie lower."]}, "run_times": ["search for the step's paths with the learned potential PET-MAD and D3(BJ) (84 atoms): 3,197 s on 16 vCPUs (Intel Xeon).", "first guesses at the step's saddles with the learned potential PET-MAD and D3(BJ) (84 atoms): 457 s on 16 vCPUs (AMD EPYC).", "searches for saddles and their ends with a learned potential, and not DFT, 3 runs (84 atoms): 32 to 413 s each on one shared H100.", "turning groups about their bonds, with no energies: 2 s on 4 vCPUs (AMD EPYC).", "relaxations with a learned potential, and not DFT, 2 runs (84 atoms): 36 to 54 s each on one shared H100.", "checks of the proposed structures with the learned potential PET-MAD and D3(BJ), 2 runs (84 atoms): 19 to 102 s each on 8 vCPUs (AMD EPYC, Intel Xeon).", "r²SCAN+rVV10 relaxation in our DFT code, with the learned potential PET-MAD choosing the steps, 9 runs (64 to 84 atoms): 371 to 5,508 s each on 16 vCPUs (AMD EPYC, Intel Xeon).", "r²SCAN+rVV10 single point in our DFT code, with a search for lower electronic states, 2 runs (64 to 84 atoms): 1,742 to 3,994 s each on 16 vCPUs (AMD EPYC, Intel Xeon).", "r²SCAN+rVV10 relaxation of a molecule in our DFT code, with the learned potential PET-MAD choosing the steps (20 atoms): 46 s on 8 vCPUs (AMD EPYC).", "r²SCAN+rVV10 single point of a molecule in our DFT code, with a search for lower electronic states (20 atoms): 35 s on 8 vCPUs (AMD EPYC).", "r²SCAN+rVV10 search for saddles and their ends in our DFT code, with the learned potential PET-MAD choosing the steps (84 atoms): 43,251 s on 16 vCPUs (AMD EPYC).", "a run of our DFT code that needed more memory, 10 runs (84 atoms): 851 to 2,095 s each on 16 vCPUs (AMD EPYC, AMD EPYC 9755, Intel Xeon, Intel Xeon 6975P-C).", "r²SCAN+rVV10 single point in our DFT code, with a search for lower electronic states, 10 runs (84 atoms): 966 to 3,737 s each on 32 vCPUs (AMD EPYC, Intel Xeon).", "search for the lowest product with the learned potential PET-MAD and D3(BJ) (84 atoms): 534 s on 16 vCPUs (AMD EPYC).", "rev-vdW-DF2 single point in our DFT code, with a search for lower electronic states, 2 runs (64 to 84 atoms): 1,050 to 3,248 s each on 16 vCPUs (AMD EPYC, Intel Xeon).", "RPBE single point in our DFT code, with a search for lower electronic states, 2 runs (64 to 84 atoms): 890 to 1,297 s each on 16 vCPUs (AMD EPYC).", "rev-vdW-DF2 single point of a molecule in our DFT code, with a search for lower electronic states (20 atoms): 29 s on 8 vCPUs (AMD EPYC).", "RPBE single point of a molecule in our DFT code, with a search for lower electronic states (20 atoms): 18 s on 8 vCPUs (AMD EPYC).", "rev-vdW-DF2 single points on 3 structures in our DFT code, with a search for lower electronic states (84 atoms): 2,398 s on 16 vCPUs (AMD EPYC).", "RPBE single points on 3 structures in our DFT code, with a search for lower electronic states (84 atoms): 3,718 s on 16 vCPUs (Intel Xeon).", "r²SCAN+rVV10 force constants by finite differences in our DFT code, 4 runs (64 to 84 atoms): 945 to 8,092 s each on 16 vCPUs (AMD EPYC, Intel Xeon).", "r²SCAN+rVV10 force constants by finite differences in our DFT code (20 atoms): 292 s on 8 vCPUs (AMD EPYC)."]}